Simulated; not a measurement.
{"formula": "Zn2GeTe4", "space_group": "I-42m", "property": "Seebeck coefficient against doping and temperature", "of": {"carriers": "electrons"}, "method": {"name": "Boltzmann equation at a constant relaxation time, on HSE06's bands with spin–orbit coupling, as our own script fitted them to its levels and r²SCAN's", "program": "The DFT code and BoltzTraP2 26.3.1", "known_error": "In our tests on 16 doped crystals with gaps under 1 eV in r²SCAN, it missed 66 measured coefficients by 20 μV/K in the median, and nine in ten by under 70."}, "notes": ["BoltzTraP2 interpolated the bands from 173 k-points that symmetry leaves distinct, and misses further points near the edges by about 1 meV.", "Each mass is that of one parabolic band with as many electrons and the same conductivity or Seebeck coefficient. Those are of the electrons alone, and count the undoped crystal's own among them.", "The values without an axis are for grains of all orientations side by side.", "While one sign of carrier conducts, the coefficient depends on how the relaxation time changes with energy, and not on its length. The second set of values has scattering in proportion to the density of states, which in doped crystals missed measurements by more, nearly always falling short, and sometimes had the wrong sign.", "Doping only moves the Fermi level in the static crystal's bands, which is crude at 10²¹ per cm³. Phonon drag and polarons are left out, and whether the crystal can be so doped or so heated isn't calculated.", "The remaining notes are on the crystal's structure and ground state.", "Without spin–orbit coupling, a narrow gap in r²SCAN+rVV10 of a compound of Sb, Te, Hg or Tl can be too wide as well as too narrow.", "With spin–orbit coupling a gap in r²SCAN+rVV10 is usually too narrow, so it needn't be nearer the real one than the gap without."], "caution": "Some of these results are doubtful; see the notes after them.", "structure": {"cell": {"a": 6.056, "c": 11.534}, "sites": [["Zn", "4d", 0, 0.5, 0.25], ["Ge", "2a", 0, 0, 0], ["Te", "8i", 0.2398, 0.2398, 0.3828]], "relaxed_in": "r²SCAN+rVV10", "starting_structure": "a calculated one, made by putting other elements into a structure from the Materials Project or the Crystallography Open Database and relaxing it with the learned potential PET-OMat"}, "values": {"net_doping_per_cm3": [1e+18, 1e+19, 1e+20, 1e+21], "seebeck_coefficient_microvolt_per_K": {"300 K": [-397, -207, -80, -32], "600 K": [-508, -315, -156, -65], "900 K": [-498, -392, -217, -94]}, "seebeck_coefficient_with_scattering_by_density_of_states_microvolt_per_K": {"300 K": [-345, -158, -25, 10], "600 K": [-431, -236, -70, 5], "900 K": [-445, -293, -114, -9]}, "seebeck_coefficient_by_axis_microvolt_per_K": {"a": {"300 K": [-398, -208, -81, -37], "600 K": [-511, -317, -160, -73], "900 K": [-511, -399, -224, -103]}, "c": {"300 K": [-394, -205, -77, -14], "600 K": [-501, -307, -146, -36], "900 K": [-464, -374, -196, -59]}}, "conductivity_over_relaxation_time_1e18_per_ohm_m_s": {"300 K": [0.056, 0.56, 5.0, 36], "600 K": [0.052, 0.52, 4.8, 34], "900 K": [0.053, 0.47, 4.4, 32]}, "conductivity_over_relaxation_time_by_axis_1e18_per_ohm_m_s": {"a": {"300 K": [0.06, 0.6, 5.4, 43], "600 K": [0.056, 0.56, 5.3, 41], "900 K": [0.058, 0.51, 4.9, 38]}, "c": {"300 K": [0.049, 0.48, 4.2, 23], "600 K": [0.044, 0.44, 3.9, 21], "900 K": [0.043, 0.37, 3.4, 19]}}, "undoped_seebeck_coefficient_microvolt_per_K": {"600 K": 4, "900 K": 18}, "undoped_seebeck_coefficient_with_scattering_by_density_of_states_microvolt_per_K": {"600 K": -308, "900 K": -174}, "undoped_seebeck_coefficient_by_axis_microvolt_per_K": {"a": {"600 K": -29, "900 K": -18}, "c": {"600 K": 80, "900 K": 103}}, "undoped_conductivity_over_relaxation_time_1e18_per_ohm_m_s": {"600 K": 0.00074, "900 K": 0.025}, "undoped_conductivity_over_relaxation_time_by_axis_1e18_per_ohm_m_s": {"a": {"600 K": 0.00077, "900 K": 0.026}, "c": {"600 K": 0.00068, "900 K": 0.022}}, "undoped_carriers_of_each_sign_per_cm3": {"600 K": 7300000000000000.0, "900 K": 2.7e+17}, "fermi_level_above_the_conduction_band_bottom_eV": {"300 K": [-0.05, 0.01, 0.15, 0.42], "600 K": [-0.17, -0.04, 0.12, 0.4], "900 K": [-0.31, -0.13, 0.07, 0.37]}, "conductivity_mass_in_electron_masses": {"300 K": [0.5, 0.5, 0.56, 0.78], "600 K": [0.54, 0.54, 0.58, 0.82], "900 K": [0.6, 0.6, 0.64, 0.89]}, "seebeck_mass_in_electron_masses": {"300 K": [0.47, 0.47, 0.6, 1.1], "600 K": [0.56, 0.57, 0.7, 1.1], "900 K": [0.7, 0.71, 0.8, 1.1]}, "highest_power_factor_over_relaxation_time_1e10_W_per_m_K2_s": {"300 K": 4.7, "600 K": 16, "900 K": 29}, "doping_at_that_power_factor_per_cm3": {"300 K": 3e+20, "600 K": 4e+20, "900 K": 6e+20}, "seebeck_coefficient_at_that_power_factor_microvolt_per_K": {"300 K": -58, "600 K": -92, "900 K": -118}, "with_a_coefficient_of_at_least_100_microvolt_per_K": {"highest_power_factor_over_relaxation_time_1e10_W_per_m_K2_s": {"300 K": 2.8, "600 K": 16}, "doping_at_that_power_factor_per_cm3": {"300 K": 5e+19, "600 K": 4e+20}, "seebeck_coefficient_at_that_power_factor_microvolt_per_K": {"300 K": -101, "600 K": -101}}, "gap_of_these_bands_eV": 0.88}, "ground_state": {"method": "r²SCAN+rVV10", "program": "dft", "energy_above_hull_meV_per_atom": 17, "magnetic_order": "none"}, "notes_on_the_results": {"notes": ["The bands are r²SCAN's, corrected by a fit to HSE06's own levels at 46 k-points. Near the edges the fit misses a point that is left out of it by about 2 meV, on average.", "The bands have a gap of 0.88 eV, against a gap of 0.50 eV in r²SCAN with spin–orbit coupling. HSE06 was made self-consistent on a thin k-mesh, which can widen a narrow gap by about 0.05 eV.", "Within 0.3 eV of their bottom, the conduction bands have minima at the zone-boundary point k = (0, 0, 1) (one valley) and at the zone-boundary point k = (0.5, 0.5, 0) (2 valleys, 0.17 eV higher). Here k is in the reciprocal axes of the conventional cell. Valleys with a barrier of under 15 meV between them count as one.", "The undoped crystal's own electrons and holes change the coefficient by 10 μV/K or more up to 10¹⁸ per cm³ at 900 K, and the second set's often at heavier doping and lower temperature too. Those values hang on the gap, and on giving electrons and holes the same relaxation time.", "The undoped values hang on the gap, and the coefficient above all on the assumption that electrons and holes have the same relaxation time. At 600 and 900 K the two sets disagree even in its sign, so the bands alone don't settle it. At 600 K they hold only for a perfect crystal, since a real one's defects can outnumber so few carriers. At 300 K the gap is too wide for the sums to give them.", "The highest power factor is sought among the dopings of 10¹⁷ to 10²¹ per cm³ that give the coefficient the carriers' own sign, and leave the Fermi level within 0.5 eV of the gap. At 300 and 600 K its coefficient is under 100 μV/K in size, so the carriers' own conduction of heat would leave a poor thermoelectric."]}, "run_times": {"this_property": ["r²SCAN single point, 2 runs (7 atoms): 7 s (200 k-points) and 8 s (75 k-points) on 4 vCPUs (AMD EPYC).", "r²SCAN single point with band energies, 2 runs (7 atoms, 5×5×5 k-mesh): 10 s (bands at 10 k-points) and 19 s (bands at 70 k-points) on 4 vCPUs (Intel Xeon 6975P-C).", "r²SCAN+SOC single point with band energies, 4 runs (7 atoms, 5×5×5 k-mesh): from 9 s (bands at 27 k-points) to 42 s (bands at 100 k-points) on 16 vCPUs, summing to 95 s.", "r²SCAN+SOC single point with band energies (7 atoms, 5×5×5 k-mesh, bands at 5 k-points): 63 s on 4 vCPUs (Intel Xeon Platinum 8259CL).", "Gaussian-process model of a hybrid's correction to the bands, 3 runs: 1 to 2 s each on 4 vCPUs (Intel Xeon), summing to 4 s.", "HSE06+SOC single point with band energies, 2 runs (7 atoms, 16 k-points, light settings): 2.5 min (bands at 23 k-points) and 3.0 min (bands at 18 k-points) on 16 vCPUs (AMD EPYC).", "BoltzTraP2, band interpolation and Boltzmann transport (7 atoms, 8 bands, 173 irreducible k-points): 7 s on 4 vCPUs (Intel Xeon).", "BoltzTraP2, band interpolation and search for valleys (7 atoms, 8 bands, 173 irreducible k-points): 8 s on 4 vCPUs (Intel Xeon).", "Together these used 2.0 vCPU-hours."]}}